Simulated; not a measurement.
{"formula": "CaMoO4", "space_group": "I4_1/a", "property": "the optical frequencies, with the atoms that move in each", "method": {"name": "lattice dynamics at Γ, starting from the crystal as relaxed in RPBE", "program": "our DFT code", "run_in": "RPBE", "as_run": ["Our DFT code calculated the vibrations at Γ by perturbation theory in RPBE, for the relaxed crystal."], "in_general": "The harmonic frequencies at the zone centre of the primitive cell are calculated in the ground state's own method and magnetic order, for a metal or an insulator. They leave out the longitudinal shift, anharmonicity and the rest of the zone, so they can't show that a crystal is stable. Against 15 or more crystals' measurements, r²SCAN's and HSE06's highest frequency was typically 2 or 3% off, more if soft. Our DFT code gives the force constants, or VASP the forces on displaced atoms, from which our own scripts take them. The scripts impose the crystal's symmetry and the acoustic sum rule, and find the modes."}, "notes": ["Our DFT code calculated the vibrations at Γ by perturbation theory in RPBE, for the relaxed crystal."], "values": {"lowest_optical_vibration_at_Γ_in_cm⁻¹": 111, "highest_vibration_at_Γ_without_the_longitudinal_shift_in_cm⁻¹": 855}, "structure": {"origin_choice": 2, "cell": {"a": 5.363, "c": 11.853}, "sites": [["Ca", "4a", 0, 0.25, 0.125], ["Mo", "4b", 0, 0.25, 0.625], ["O", "16f", 0.1403, 0.0068, 0.7069]], "relaxed_in": "RPBE", "starting_structure": "a measured one from the Crystallography Open Database"}, "notes_on_the_results": {"notes": ["Optical vibrations at Γ in cm⁻¹, each with the element that has the largest share of its kinetic energy: 111 (74% Mo), 124 (×2, 50% Mo), 138 (78% Ca), 139 (×2, 74% O), 146 (×2, 77% Ca), 150 (×2, 61% Ca), 159 (97% Ca), 180 (100% O), 224 (×2, 94% O), 249 (83% O), 254 (100% O), 294 (×2, 83% O), 298 (99% O), 301 (100% O), 370 (95% O), 373 (×2, 91% O), 384 (100% O), 393 (98% O), 748 (81% O), 761 (×2, 78% O), 764 (×2, 77% O), 815 (78% O), 853 (100% O), 855 (100% O). In a polar crystal these are the transverse frequencies.", "Each element's frequency in cm⁻¹, if one of its atoms moved in every primitive cell, all in step, with the other atoms held, as a root mean square over sites and directions: Ca 147, Mo 383 and O 480. The root mean square of all the frequencies at Γ, with the three acoustic ones as zero, is 426 cm⁻¹."]}, "run_times": {"this_calculation": ["Our DFT code, RPBE DFPT Γ-point phonons with their ground state (12 atoms, 75 k-points): 19 s on 16 vCPUs (Intel Xeon)."]}}